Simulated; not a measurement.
{"formula": "Ti6NbAl3", "space_group": "P2_1/m", "property": "magnetic ground state among collinear orders", "method": {"name": "r²SCAN", "program": "dft", "known_error": "On metals with no moment on V to Ni or in an f shell in our tests, it told rightly whether a magnet has a net moment or is an antiferromagnet in 4 of 7, gave moments to 7 of 18 that have no magnetic order, and made weak magnets' moments several times too large. Its competing phases and elements may have used any of our builds. Put on one zero, their energies agreed within 0.13 meV per atom in nine of ten, but about one magnetic run in fifty ended in another state."}, "notes": ["The moments are spins alone, and a site's is that within a sphere whose radius is about 0.4 of its atom's shortest bond.", "A label such as Ti2 counts that element's sites, in the structure's order.", "r²SCAN can give a metal moments that are too large, or that the real one lacks, and can choose the wrong order."], "caution": "Some of these results are doubtful; see the notes after them.", "values": {"magnetic_order": "antiferromagnetic", "kind_of_order_is_decided_in_this_method": true, "net_moment_μB_per_formula_unit": 0.0, "site_moments_μB": {"Ti2": [0.07, -0.07], "Ti3": [0.97, -0.97], "Ti4": [0.13, -0.13], "Ti5": [0.1, -0.1], "Ti6": [0.19, -0.19], "Nb": [0.1, -0.1]}, "list_of_orders": [{"order": "the ground state's order (spins opposed in none of the Ti6–Ti6 pairs at 4.21 Å, all of the Ti3–Ti3 pairs at 4.37 Å and none of the Ti3–Ti6 pairs at 7.18 Å)", "energy_meV_per_magnetic_atom": -11.2}, {"order": "spins opposed in all of the Ti6–Ti6 pairs at 4.21 Å, all of the Ti3–Ti3 pairs at 4.37 Å and none of the Ti3–Ti6 pairs at 7.18 Å", "energy_meV_per_magnetic_atom": -7.7}, {"order": "spins opposed in none of the Ti6–Ti6 pairs at 4.21 Å, all of the Ti3–Ti3 pairs at 4.37 Å and all of the Ti3–Ti6 pairs at 7.18 Å", "energy_meV_per_magnetic_atom": -0.6}, {"order": "parallel spins (0.4 to 1.1 μB on Ti)", "energy_meV_per_magnetic_atom": 0}]}, "structure": {"cell": {"a": 7.771, "b": 4.612, "c": 9.951, "beta": 110.33}, "sites": [["Ti", "2e", 0.0433, 0.25, 0.4195], ["Ti", "2e", 0.2494, 0.25, 0.0168], ["Ti", "2e", 0.3504, 0.25, 0.3188], ["Ti", "2e", 0.4173, 0.25, 0.6119], ["Ti", "2e", 0.6492, 0.25, 0.2195], ["Ti", "2e", 0.8481, 0.25, 0.8273], ["Nb", "2e", 0.5486, 0.25, 0.9027], ["Al", "2e", 0.137, 0.25, 0.7226], ["Al", "2e", 0.7351, 0.25, 0.5304], ["Al", "2e", 0.9425, 0.25, 0.122]], "relaxed_in": "r²SCAN", "starting_structure": "a calculated one from the Alexandria database"}, "ground_state": {"method": "r²SCAN", "program": "dft", "energy_above_hull_meV_per_atom": 59}, "notes_on_the_results": {"notes": ["By their coarse meshes of k-points, the list's energies can be several meV off.", "Spins are opposed in all of the Ti3–Ti3 pairs at 4.23 Å and in none at 4.61 Å. The spins form (001) layers 3.4 to 6.0 Å apart, two up and two down.", "This is the lowest state found from 11 collinear starts. The list's distances and energies, per magnetic atom, are from rougher runs with fewer k-points, on the structure relaxed from parallel spins. With the two compared states relaxed and with the full k-points, this state lies 28 meV per magnetic atom below parallel spins. The list leaves out further states, from +1.1 up. The atoms that count as magnetic here are 1/6 of the Ti.", "This order ends lower than in the list, after a relaxation that strains the crystal by up to 1.0% and shifts atoms by up to 0.07 Å."]}}